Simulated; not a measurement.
{"property": "formation energy and charge levels of a defect in a 2D semiconductor or insulator", "host": "monolayer MoSe₂ (2H)", "formula": "MoSe2", "defect": "Re on a site of Mo beside P on a site of Se", "symbol": "Re_Mo–P_Se", "series": ["Atoms on a site of Mo, beside P on a site of Se, in monolayer MoSe₂, with what is put in changing", "Monolayers with Re on the site of a cation beside P on the site of an anion, with the host changing"], "method": "Plane-wave PAW DFT in our DFT code, on a free-standing monolayer that repeats only in its plane, with no symmetry and no vibrations. r²SCAN+rVV10 made 62 rough relaxations in a cell of 48 sites at one k-point, from different sites, remade bonds, random moves and net spins, and from the lowest neutral shapes among 120 relaxations in a learned potential. The search had no starts from the learned potential PET-MAD. In 3,051 other cases its starts gave a neutral form over 0.1 eV (4% of a typical gap) below the other first starts' in 1.0%, and such a form of another defect in 2.4%. That test covered only neutral states. r²SCAN+rVV10 relaxed the lowest few at each charge in the main cell of 108 sites at Γ, and HSE06, which has no dispersion here, relaxed the lowest few of those, and each charge's shape at the next. r²SCAN+rVV10 also tried HSE06's lowest. rev-vdW-DF2 relaxed only r²SCAN+rVV10's lowest, or failing that HSE06's. Each of these three functionals has its own lattice, which is held. Forces were brought under 0.025 eV/Å. The charges from −2 to +2 were tried. The screened hybrid is a single point on HSE06's structure. It is r²SCAN with a share of exact exchange that follows the sheet's calculated screening, from 6% at short range to 100% at long range. Spin–orbit coupling is only in the values that name it, which are single points with any moment along the normal. Each listed charge's lowest state in the main cell was tested by our DFT code's search for lower electronic states. A charged cell is corrected to a lone defect by our own form of the dielectric-slab correction (after Komsa and others, Phys. Rev. X 4, 031044), with r²SCAN+rVV10's static polarisabilities and the far atoms' potentials.", "lab_check_and_known_error": "This kind missed its lab check for levels, sites and ionisation energies, and passed it for the type of doping. The levels were measured by tunnelling in Mo and W dichalcogenides on substrates, while these sheets are free, and are themselves uncertain by 0.1 to 0.35 eV. With spin–orbit shifts added, HSE06's one-electron levels missed 21 measured depths by 0.30 eV on average (14% of the gap, against a mark of 10%), mostly by being shallower, and ordered 87% of clearly different pairs rightly. Its charge transition levels missed 12 by 0.29 eV (15%), the screened hybrid's by 0.27 (14%), and both ordered only 55% rightly. HSE06 had the measured type of doping in 24 of 26 cases, and the site, shape or spin in 10 of 14, some of them measured on thicker crystals, and two hosts' ionisation energies missed by 3% on average. Before doubtful measurements were set aside those were 25 of 29, 10 of 15 and, for three hosts, 6%. No formation energy was checked against a measurement. In r²SCAN+rVV10, and mostly in Mo and W dichalcogenides, a cell about twice as large moved formation energies and levels by 0.02 eV on average (under 1% of the mean energy or gap), though a shallow carrier's can move by 0.2. In that functional VASP repeated 49 formation energies to 0.02 eV on average (0.7% of their mean size), and 99 levels to under 0.01 eV (0.3% of the gap). In 59 cases from across this kind, a search with three times the starts found an HSE06 state that was over 0.1 eV lower (4% of a typical gap) at 10 of 195 charges, by up to 0.85 eV, though at none in a Mo or W dichalcogenide.", "definitions": "A defect counts as named while its guests stay near their sites and no other atom leaves its own by most of a bond. Other defects of the same atoms, such as swaps, weren't searched in full. Charge transition levels are thermodynamic, between the lowest shapes and spins found at each charge, and include the weakly screened energy of charging a sheet in vacuum. Of the band gaps, only the screened hybrid's and G₀W₀'s have that energy too, so a level just beyond another method's edge (a negative depth) can be inside a free sheet's gap. The screened hybrid's depths can be a few tenths of an eV too large, as its gap is mostly wider than G₀W₀'s and lacks spin–orbit coupling. A substrate or a dielectric would narrow the gap, and make donors and acceptors shallower. A carrier spreads over the cell if its mean weight on the outer half of the atoms is over 60% of that on all. A charge that is only such a carrier isn't counted, and a method that doesn't hold a charge has no value for its levels. A defect that is positive at mid-gap acts as a donor, and one that is negative as an acceptor, while a neutral one may still be a deep trap. There two charges are given where a level lies within 0.1 eV, and a neutral defect's spread carrier counts as given up. The screening length is 2π times the in-plane polarisability. One-electron levels are Kohn–Sham eigenvalues above that method's valence band, aligned by the far atoms with no charge correction. They're among the ten bands on either side of the last filled one, less those that spread over the cell. Without spin or spin–orbit coupling each holds two electrons. HSE06's solid reservoirs have r²SCAN+rVV10's cells, which are scaled to its own minimum unless they hold layers, chains or molecules. In a limit that is rich in one of the host's elements, the monolayer sets the other's, and no further compound is considered. A method in which the monolayer is unstable against its elements has no such limits. Heights count from the bent sheet, and nearest atoms are in Å from the defect's middle, with z along the normal. Moments are Hirshfeld's. A small v is a vacancy.", "notes": ["HSE06 suits metals poorly, so its formation energies that rest on metallic Re are less sure, though the levels don't rest on that. In HSE06, r²SCAN+rVV10 and rev-vdW-DF2 that metal has a cohesion of about 6.8, 8.0 and 8.1 eV an atom.", "At the charge +2, HSE06 didn't hold a further hole at the defect.", "In HSE06 the level to the charge -2 lies well inside the conduction band, and isn't listed.", "In the screened hybrid the charge +1 is stable over less than 0.15 eV, which is within the method's error.", "In the screened hybrid the charge -1 is stable over less than 0.15 eV, which is within the method's error."], "host_values": {"lattice_constants_Å": {"HSE06": [3.281], "r²SCAN+rVV10": [3.304], "rev-vdW-DF2": [3.304]}, "bonds_in_HSE06_Å": {"Mo–Se": [2.51]}, "band_gap_eV": {"HSE06": 1.98, "screened hybrid": 2.44, "r²SCAN+rVV10": 1.57, "rev-vdW-DF2": 1.49, "r²SCAN+rVV10 with spin–orbit coupling": 1.46, "G₀W₀ from r²SCAN, on HSE06's structure": 2.18}, "valence_band_from_the_vacuum_eV": {"HSE06": -5.72, "screened hybrid": -5.99, "r²SCAN+rVV10": -5.58, "rev-vdW-DF2": -5.53, "r²SCAN+rVV10 with spin–orbit coupling": -5.48}, "static_screening_length_in_r²SCAN+rVV10_Å": 49.5, "carriers_trapped_by_the_perfect_sheet": {"about": "In the same cells and methods, the sheet with no defect was searched for a pair of holes or of electrons that traps itself, from joined atoms and broken bonds, and in HSE06 for a single carrier, from a few distortions. A positive depth means that they are lower trapped than in the band, and a negative one that the state is metastable. No barrier to trapping was calculated, and none of this was checked against a measurement.", "states": [{"carriers": "an electron", "structure_in_HSE06": "No bond is made or broken. The largest moment is 0.53 μB, on Mo.", "transition": "(0/-1)", "below_the_conduction_band_eV": {"HSE06": -0.29, "screened hybrid": -0.07}}]}, "formation_energy_eV_per_formula_unit": {"HSE06": -2.31, "r²SCAN+rVV10": -2.05, "rev-vdW-DF2": -1.85}}, "formation_energy_when_neutral_eV": {"from hcp Re, black P, bcc Mo and solid Se (P3_121)": {"HSE06": 1.74, "r²SCAN+rVV10": 1.89, "rev-vdW-DF2": 1.71}, "on the two limits": "They are lower bounds, since a guest's own compounds with the host's elements may form first, which can raise them by several eV.", "Mo-rich, with Re from hcp Re and P from black P": {"HSE06": 0.58, "r²SCAN+rVV10": 0.87, "rev-vdW-DF2": 0.79}, "Se-rich, with Re from hcp Re and P from black P": {"HSE06": -0.57, "r²SCAN+rVV10": -0.16, "rev-vdW-DF2": -0.13}}, "energy_to_part_it_into_its_two_neutral_defects_eV": {"HSE06": 1.58, "r²SCAN+rVV10": 1.5, "rev-vdW-DF2": 1.55}, "charge_with_the_Fermi_level_at_mid_gap": {"HSE06": "0", "screened hybrid": "0", "r²SCAN+rVV10": "0", "rev-vdW-DF2": "0"}, "charges_stable_within_the_gap": {"HSE06": [0], "screened hybrid": [1, 0, -1]}, "charge_transition_levels": [{"transition": "(+1/0)", "from_the_vacuum_eV": {"HSE06": -5.91, "screened hybrid": -5.9, "r²SCAN+rVV10": -5.88, "r²SCAN+rVV10 with spin–orbit coupling": -5.87}, "above_the_valence_band_eV": {"HSE06": -0.19, "screened hybrid": 0.08, "r²SCAN+rVV10": -0.3, "r²SCAN+rVV10 with spin–orbit coupling": -0.39}, "below_the_conduction_band_eV": {"HSE06": 2.17, "screened hybrid": 2.35, "r²SCAN+rVV10": 1.87, "r²SCAN+rVV10 with spin–orbit coupling": 1.85}}, {"transition": "(0/-1)", "from_the_vacuum_eV": {"HSE06": -3.66, "screened hybrid": -3.67}, "above_the_valence_band_eV": {"HSE06": 2.07, "screened hybrid": 2.31}, "below_the_conduction_band_eV": {"HSE06": -0.09, "screened hybrid": 0.12}, "notes_on_the_results": {"caution": ["In HSE06 and the screened hybrid the perfect sheet's own level for trapped electrons is deeper than this one or within 0.2 eV of it, so in this step the defect holds them little better, if at all."]}}], "agreement_of_the_methods": "HSE06, r²SCAN+rVV10 and rev-vdW-DF2 agree on the sign of the formation energy from the elements, and span 0.18 eV, or 10% of the largest. HSE06, screened hybrid, r²SCAN+rVV10 and rev-vdW-DF2 agree on its charge at mid-gap. From the vacuum, the 3 functionals' (+1/0) levels span 0.03 eV, or 2% of HSE06's gap. From the vacuum, the 2 functionals' (0/-1) levels span 0.01 eV, or 1% of HSE06's gap.", "states": [{"charge": 1, "method": "HSE06", "net_spin_μB": 1, "structure": "One Re lies on a site of Mo, with 1 P at 2.35 Å, 5 Se at 2.50 Å and 6 Mo at 3.28 Å. One P lies 0.28 Å inwards from a site of Se, with 1 Re at 2.35 Å and 2 Mo at 2.36 Å. The two sites are 2.51 Å apart. The Re and the P are 2.35 Å apart.", "largest_moments_μB": ["P 0.41", "Mo 0.12", "Mo 0.12"], "Bader_charges_e": ["Re +0.63", "P -0.35"], "one_electron_levels_in_the_gap_eV": {"HSE06": ["1.82: up, empty, 71% on Mo, 16% on Se, 13% on Re", "0.52: down, empty, 37% on Mo, 35% on P, 24% on Se"], "r²SCAN+rVV10 with spin–orbit coupling": ["0.07: empty", "1.31: empty", "1.34: empty"]}, "charge_correction_eV": 0.72, "nearest_atoms": ["Re 0.00 -0.95 -0.04", "P 0.00 0.95 1.35", "Mo -1.66 1.89 -0.03", "Mo 1.66 1.89 -0.03", "Se 1.63 -1.86 1.62", "Se -1.63 -1.86 1.62", "Se -1.65 -1.89 -1.66", "Se 1.65 -1.89 -1.67", "Se 0.00 0.94 -1.69", "Se -1.64 3.78 1.64", "Se 1.64 3.78 1.64", "Mo 1.64 -3.77 -0.01", "Mo -1.64 -3.77 -0.01", "Mo 3.28 -0.94 -0.02", "Mo -3.28 -0.94 -0.01", "Se 3.29 0.95 1.64", "Se -3.29 0.95 1.64"]}, {"charge": 0, "method": "HSE06", "net_spin_μB": 0, "structure": "One Re lies on a site of Mo, with 1 P at 2.41 Å, 5 Se at 2.49 Å and 6 Mo at 3.20 (×2) and 3.29 (×4) Å. One P lies 0.12 Å inwards from a site of Se, with 1 Re at 2.41 Å and 2 Mo at 2.43 Å. The two sites are 2.52 Å apart. The Re and the P are 2.41 Å apart.", "Bader_charges_e": ["Re +0.62", "P -0.42"], "one_electron_levels_in_the_gap_eV": {"HSE06": [], "r²SCAN+rVV10 with spin–orbit coupling": []}, "nearest_atoms": ["Re 0.00 -0.92 -0.06", "P 0.00 0.92 1.50", "Mo 1.61 1.85 -0.06", "Mo -1.61 1.85 -0.07", "Se 1.61 -1.86 1.60", "Se -1.61 -1.85 1.60", "Se 0.00 0.92 -1.74", "Se 1.64 -1.89 -1.67", "Se -1.64 -1.89 -1.68", "Se -1.62 3.73 1.61", "Se 1.62 3.73 1.61", "Se 3.25 0.94 1.62", "Se -3.25 0.94 1.62", "Mo 1.63 -3.78 -0.02", "Mo -1.63 -3.78 -0.02", "Mo 3.29 -0.95 -0.03", "Mo -3.29 -0.95 -0.03"]}, {"charge": -1, "method": "HSE06", "net_spin_μB": 1, "structure": "One Re lies 0.19 Å sideways from a site of Mo, with 1 P at 2.38 Å, 5 Se at 2.46, 2.51 (×3) and 2.53 Å and 6 Mo at 3.11 (×2), 3.27 (×2), 3.49 and 3.51 Å. One P lies 0.08 Å inwards and 0.06 Å sideways from a site of Se, with 1 Re at 2.38 Å and 2 Mo at 2.43 Å. The two sites are 2.51 Å apart. The Re and the P are 2.37 Å apart.", "largest_moments_μB": ["Re 0.52", "Mo 0.29", "Mo 0.12", "Mo -0.06", "Mo 0.05"], "Bader_charges_e": ["Re +0.66", "P -0.44"], "one_electron_levels_in_the_gap_eV": {"HSE06": ["1.25: up, filled, 45% on Mo, 26% on Re, 26% on Se", "0.18: down, filled, 61% on Mo, 25% on Se, 8% on Re, 5% on P"]}, "charge_correction_eV": 0.73, "nearest_atoms": ["Re 0.00 -0.88 -0.06", "P 0.00 0.88 1.53", "Se -1.57 -1.98 1.57", "Se 1.56 -1.98 1.57", "Mo -1.61 1.78 -0.06", "Mo 1.60 1.78 -0.06", "Se 0.00 0.88 -1.77", "Se -1.60 -2.02 -1.64", "Se 1.60 -2.02 -1.64", "Se 1.62 3.65 1.61", "Se -1.63 3.65 1.61", "Se -3.24 0.83 1.61", "Se 3.23 0.84 1.61", "Mo 3.27 -1.06 -0.03", "Mo -3.28 -1.06 -0.03", "Mo 1.63 -3.97 -0.01", "Mo -1.65 -3.98 -0.01"]}], "run_times": ["r²SCAN+rVV10 single point in our DFT code (48 atoms): 16 s on 4 vCPUs (AMD EPYC).", "r²SCAN+rVV10 rough relaxations of the search, up to eight in turn, in our DFT code, 14 runs (48 atoms): 74 to 1,770 s each on 4 vCPUs (AMD EPYC 9755).", "relaxations with a learned potential, and not DFT (48 atoms): 2 s on one shared H100.", "r²SCAN+rVV10 single point in our DFT code, 5 runs (108 atoms): 37 to 125 s each on 16 vCPUs (AMD EPYC, AMD EPYC 9755, Intel Xeon 6975P-C).", "r²SCAN+rVV10 relaxation in our DFT code, 9 runs (108 atoms): 115 to 426 s each on 16 vCPUs (AMD EPYC 9755, Intel Xeon 6975P-C, Intel Xeon Platinum 8488C).", "HSE06 single point in our DFT code (108 atoms): 18 s on one H200.", "HSE06 relaxation in our DFT code, 13 runs (108 atoms): 13 to 48 s each on one H100.", "HSE06 search for a lower electronic state in our DFT code, 5 runs (108 atoms): 41 to 153 s each on one H100.", "r²SCAN+rVV10 search for a lower electronic state in our DFT code, 3 runs (108 atoms): 409 to 1,500 s each on 16 vCPUs (AMD EPYC 9755, Intel Xeon 6975P-C).", "screened hybrid single point in our DFT code (108 atoms): 23 s on one H200.", "screened hybrid single point with a search for a lower electronic state in our DFT code, 4 runs (108 atoms): 41 to 133 s each on one H100.", "rev-vdW-DF2 single point in our DFT code (108 atoms): 30 s on 16 vCPUs (AMD EPYC).", "rev-vdW-DF2 relaxation with a search for a lower electronic state in our DFT code, 4 runs (108 atoms): 88 to 555 s each on 16 vCPUs (AMD EPYC 9755, Intel Xeon 6975P-C).", "r²SCAN+rVV10 spin–orbit single point in our DFT code (108 atoms): 14 s on one H200.", "r²SCAN+rVV10 spin–orbit single point with a search for a lower electronic state in our DFT code, 3 runs (108 atoms): 21 to 45 s each on one H100."]}